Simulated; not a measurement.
{"formula": "Rb2Cu2TiS4", "space_group": "P4_2/mcm", "property": "point defect", "of": {"defect": "S vacancy"}, "method": {"name": "HSE06 supercell at one k-point, with the atoms held where r²SCAN left them after a search in PBEsol, and corrected for its size", "program": "VASP 6.6.1, with our DFT code for the band gap and the permittivities, and pydefect 0.10.1 for the correction", "known_error": "Seven anion vacancies' levels were 0.5 eV from measured ones on average."}, "notes": ["Charges from +2 to 0 were calculated, in a supercell of 72 atoms whose images lie 11.2 Å apart. There, at one mean-value k-point, away from Γ, VASP relaxed six defect structures with PBEsol, and then, with r²SCAN, the best at each charge that the defect held. A relaxation stops, often at its first step in the second functional, once it is predicted to gain under 4 meV more in the first or 8 meV in the second, and that gain is counted. One that runs out of steps may have up to 50 meV left. The size correction (after Kumagai and Oba) uses a static permittivity of 7.1 to 8.1 by axis.", "The remaining notes are on the crystal's structure and ground state.", "r²SCAN puts Cu's and Ag's filled d levels too high, so such a compound's gap is typically 0.6 to 1.1 eV too narrow, and can close."], "caution": "Some of these results are doubtful; see the notes after them.", "structure": {"cell": {"a": 5.591, "c": 13.294}, "sites": [["Rb", "4i", 0.2611, 0.2611, 0], ["Cu", "4e", 0, 0.5, 0.25], ["Ti", "2b", 0, 0, 0.25], ["S", "8o", 0.2387, 0.2387, 0.3454]], "relaxed_in": "r²SCAN", "starting_structure": "a measured one from the Crystallography Open Database"}, "values": {"host_band_gap_eV": 2.64, "stable_charges": [1, 0], "further_charges_may_be_stable": true, "transition_levels": [{"charges": "+1/0", "above_valence_band_eV": 1.67, "below_conduction_band_eV": 0.96}]}, "ground_state": {"method": "r²SCAN", "program": "our DFT code", "energy_above_hull_meV_per_atom": 0, "magnetic_order": "none"}, "notes_on_the_results": {"notes": ["VASP then ran HSE06 on three of the defect's structures and on the perfect cell, with the atoms held. Those are the states that were stable in r²SCAN or might become so, and the hybrid hasn't tested any other charge. The valence-band top is the perfect cell's highest level, moved by r²SCAN's step from its k-point to the true top, and the gap of 2.6 eV is HSE06's by our DFT code.", "As the Fermi level rises through the gap, the defect's charge goes from +1 to 0. (+1/0) lies 1.67 eV above the valence-band top and 0.96 eV below the conduction-band bottom. No negative state was found to be stable in the gap.", "Counting from the valence-band top, the study from r²SCAN's energies, in the same gap, has (+1/0) at 1.64 eV.", "At a charge of +1, with one unpaired electron and 84% of the atoms' spin on one Ti, its nearest Ti (at first 2.27 Å away) moves about 0.1 Å outwards, and its 2 nearest Cu (at first 2.35 Å away) move about 0.45 Å outwards. At a charge of 0, its nearest Ti (at first 2.27 Å away) moves about 0.15 Å outwards, and its 2 nearest Cu (at first 2.35 Å away) move by under 0.05 Å on average.", "No run was made at a negative charge, since the search stops where PBEsol shows no level of the defect's own for more electrons, so such a state isn't ruled out.", "HSE06 often makes so wide a gap too narrow, by a few tenths of an eV or, in the widest, by over 2 eV, so levels may lie further from one edge or both than is given, and one just inside the true gap may be missed."]}, "run_times": {"this_property": ["Our DFT code, r²SCAN single point (18 atoms, 32 k-points): 9 s on 4 vCPUs (AMD EPYC).", "Our DFT code, HSE06 single point with band energies (18 atoms, 32 k-points, bands at 1 k-point): 68 s on 16 vCPUs (Intel Xeon).", "Our DFT code, r²SCAN single point with band energies (18 atoms, 64 k-points, bands at 4 k-points): 28 s on 4 vCPUs (Intel Xeon).", "Our DFT code, r²SCAN DFPT Γ-point phonons, permittivity and Born charges with their ground state (18 atoms, 32 k-points, further k-points of its own for the field's response): 53 s on 16 vCPUs (Intel Xeon).", "pydefect, finite-size charge corrections, 8 runs: 2 to 3 s each on 4 vCPUs, summing to 17 s.", "Its runs, timed or not, include those on the perfect crystal, and the semilocal search for the defect's structures."]}}